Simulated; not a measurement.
{"formula": "Ba3AgPdO6", "space_group": "R-3c", "property": "magnetic moments under pressure", "method": {"name": "r²SCAN, from cells of slightly less and more volume with the shape and atoms relaxed, at 0 K", "program": "dft", "known_error": "In our tests of r²SCAN on three strongly magnetic metals, the net moment's fall with pressure was within 12% of the measured one in two of them, but three times too small in YFe₂, and in 29 crystals whose d ln m/d ln V was 1 or more, another meta-GGA found no magnetic order in half, and typically differed by a factor of two in the rest."}, "notes": ["The remaining notes are on the crystal's structure and ground state.", "Without a U, r²SCAN can turn an insulating oxide or halide with moments into a metal.", "r²SCAN can give a metal moments that are too large, or that the real one lacks, and can choose the wrong order."], "caution": "Some of these results are doubtful; see the notes after them.", "structure": {"cell": {"a": 10.071, "c": 12.023}, "sites": [["Ag", "6a", 0, 0, 0.25], ["Ba", "18e", 0.3585, 0, 0.25], ["Pd", "6b", 0, 0, 0], ["O", "36f", 0.0156, 0.1673, 0.3984]], "relaxed_in": "r²SCAN", "starting_structure": "a guess, made by putting other elements into another crystal's structure, and relaxing or resizing it with learned potentials"}, "values": {"log_moment_slope_with_log_volume": 0.16, "hydrostatic_bulk_modulus_GPa": 101}, "ground_state": {"method": "r²SCAN", "program": "dft", "energy_above_hull_meV_per_atom": 13, "magnetic_order": "ferromagnetic", "kind_of_order_is_decided_in_this_method": false}, "notes_on_the_results": {"notes": ["With 2% less and more volume (steps of 0.02 in ln V), and the shape and atoms relaxed, in the same magnetic order, the pressure changes by +2.12 and −1.92 GPa, which is a bulk modulus of 101 GPa. Each 1% of volume changes a by 0.34% and c by 0.32%.", "The integral of the spin density's size, which is 0.10 μB per atom, changes by −0.32% when squeezed and by +0.32% when stretched, so d ln m/d ln V is 0.16. The net moment doesn't change.", "Its elastic constants didn't settle whether the structure is mechanically stable, and these results are for it with its symmetry kept.", "The remaining notes are on the crystal's structure and ground state.", "The magnetic order is undecided, since the lowest states are too close to rank with confidence.", "The Ag ions lie on a symmetry axis and, by a rough count from the net moment, may have their d level partly filled. Uniform strains that split it led to no clearly lower state, but no run started from a Jahn–Teller distortion that alternates from ion to ion. So r²SCAN could have missed a gap that needs such a distortion, or an order of the orbitals or charges.", "The ground state's Fermi level lies about 0.3 eV below a gap of about 1.5 eV, with 2 holes between them for every 22 atoms."]}, "run_times": {"this_property": ["r²SCAN relaxation in a fixed cell, 5 runs (22 atoms, 256 k-points, spin-polarised): from 27 s (1 step) to 55 s (3 steps) on 16 vCPUs (AMD EPYC), summing to 3.4 min."]}}